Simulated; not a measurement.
{"film": "amorphous In–Zn oxide (In:Zn = 1:3)", "defect": "one added F", "series": "Added F atoms in amorphous In–Zn oxide (In:Zn = 1:3), from site to site", "method": "Plane-wave PAW DFT in our DFT code, at the one k-point (¼, ¼, ¼) and at the film's own fixed lattice. r²SCAN found the structures, with the middle of a smooth cutoff at 330 eV in the searches and then at 540 eV. HSE06, DD-PBE0 and HISS are single points at those structures, at 510 eV. DD-PBE0 has 1/ε∞ = 0.252 of exact exchange, by the film's calculated ε∞, and HISS is a double range-separated hybrid. An even number of electrons was relaxed without spin, and then tested for a lower magnetic state in r²SCAN, but not in the hybrids. \"HSE06, relaxed\" is no single point, but has each structure converged again in HSE06. At each charge DFT relaxed starting structures about the site. Where a first round of those gave a form of the wanted sort, with an even number of electrons, a learned potential proposed more. The lowest form of that sort was taken, which needn't be the lowest in the cell. Where hops were searched, it then settled, step by step, into any lower minimum that it reaches with its charge kept, either over less than 0.2 eV or, if that minimum is no hop away, by a way no higher than its lowest hop. The film wasn't annealed about it. Only the ion F⁻ was searched, between the film's atoms or in the place of an O that it pushes out. The first starts lay within about 3.5 Å of the chosen O, and were followed wherever they relaxed to. A formation energy has the Fermi level at the same method's conduction edge, counts F from ½F₂ at rest, and has Kumagai and Oba's correction for a charge's images. The edges are from a 2×2×2 mesh through Γ. Electrons that spread over more than a quarter of the atoms are the band's, and give no value. Atoms' charges and spins, lengths and harmonic wavenumbers are r²SCAN's, the last with all but the defect's own atoms held. A free energy adds the ideal gases, those atoms' modes and an O₂'s spin states, less the chosen O's three modes for each O of the film that those atoms include or replace, and no other change in the film's vibrations or edges. To see whether the glass itself had relaxed, each of r²SCAN's forms was undone and relaxed, which can miss a gain. A form one hop away wasn't, and may include one. It's the end of a hop that was recorded, and others may end lower. In, Ga and Zn count as bonded to O, F or N within 2.65, 2.35 and 2.5 Å, and to Cl within 0.35 more. Two anions are bonded within 2.1 Å, or 2.3 with Cl. A metal's count of O leaves out an added O₂. Its bond to O is broken or made if it passes that length by 0.15 Å on both sides. Coordinates are in Å from the middle of the defect's anions, or from the O that has most of a lone hole, as are a form's distances to the chosen site and to other forms. The film's change leaves out any atom that is added or taken out, with its bonds.", "film's_making": "The film is modelled by 7 cubic, periodic and stoichiometric cells of 153 atoms, with no surface and no hydrogen of their own. A learned potential cooled each from a melt, at 30 K/ps from 1,900 to 700 K, at no pressure. Most compositions were cooled more slowly, but those like this one then tend to crystallise. 3 more of this film's cells were dropped for beginning to crystallise. r²SCAN relaxed the cells to zero pressure, though a cube keeps a shear stress of about 1 GPa, and aged them: it put a vacancy (neutral, and +2) or a proton at each O, or a hydride beside each metal atom, relaxed, undid that and relaxed again, and kept any form that was over 0.04 eV lower with no O–O or metal–metal bond. A wider search can still find lower ones. A sputtered or ALD film isn't made so, and its structure may differ.", "known_errors": "At 30 sites of ten such defects in three compositions, r²SCAN's search was repeated with up to twice the starts and other random shakes. Of their 55 forms, 51 kept their energy within 0.05 eV. The other four differed by 0.3 to 0.5 eV (20 to 35% of r²SCAN's mean gap), two each way, so a search can miss a lower form. In cells four times as large, relaxed again in r²SCAN at the lower cutoff and with no new search, 55 formation energies moved by 0.13 eV, and 39 levels by 0.12 (root mean squares; both about 9% of that gap). Those of charged added O, of two holes and of two trapped electrons moved by up to 0.5. At the same structures, 16 r²SCAN levels differed in VASP by 0.04 eV, and 47 formation energies by 0.08 (root mean squares; 3 and 6% of that gap).", "lab_check": "No energy or level of this defect in an amorphous film was compared with a measurement, so those and their trends with composition are unchecked. In crystals, the enthalpies of making ZnF₂ and GaF₃ from their metals' oxides and F₂, with O₂ given off, were compared with measured ones, at 298 K and with r²SCAN's harmonic modes. HSE06's were 2.5% off (0.05 eV for each F; a root mean square), within our bar of 0.2 eV, r²SCAN's and DD-PBE0's 3%, and HISS's 6%. HSE06's gap of amorphous InGaZnO₄ is 21% under measured ones, and DD-PBE0's and HISS's are 8 to 9% over.", "cell": {"atoms": "In18 Zn54 O81", "side_Å": 12.27, "film's_density_g/cm³": 6.03}, "site": "cell 2, site 130, an O that was chosen at random, apart from its cell's others", "cell's_gap_eV": {"r²SCAN": 0.87, "HSE06": 1.97, "DD-PBE0": 2.68, "HISS": 2.86, "HSE06, relaxed": 2.02}, "calculated_static_permittivity_in_the_correction": 13.3, "charges": [{"charge": "−1", "starting_structures": "54", "it_is": "a fluoride ion", "its_anions": [{"atom": "F", "its_metals_(and_how_many_O_each_has)": "Zn at 2.04 Å (3 O), Zn at 2.11 Å (3 O), In at 2.56 Å (5 O)", "Bader_charge_e": -0.81}], "from_the_chosen_site_Å": 3.71, "film's_change": {"furthest_move": "O by 2.04 Å", "move_over_0.5_Å": "2 O", "bonds_broken": "2 In–O and 2 Zn–O", "bonds_made": "2 In–O and 2 Zn–O"}, "atoms_within_3.5_Å_xyz": "F 0.00 0.00 0.00; Zn 0.56 1.76 -0.85; Zn -0.21 -1.65 -1.30; In -1.15 0.05 2.28; O -1.95 -0.78 -1.65; O 0.86 -0.64 2.50; O 2.30 1.53 0.15; Zn 1.70 1.18 2.00; Zn 1.07 -2.33 1.39; O -0.24 -3.07 0.03; O -0.03 1.87 2.52; O -2.68 1.05 1.31; O -0.18 3.23 0.13; O 0.44 -1.04 -3.04; Zn -3.05 0.67 -0.86; O 0.13 1.92 -2.75; O 2.83 -1.71 0.90; Zn 3.47 0.03 0.19", "its_own_atoms'_wavenumbers_cm⁻¹": [325, 256, 153], "formation_energy_eV": {"r²SCAN": -3.09, "HSE06": -3.11, "DD-PBE0": -3.44, "HISS": -3.95, "HSE06, relaxed": -3.13}, "of_which_the_images'_correction_in_r²SCAN_eV": 0.11, "to_add_for_a_free_energy_eV": {"against": "1 bar of F₂", "100 °C": 0.31}}], "note_on_the_runs": "A run of rough relaxations has up to four, with the time of all and the steps of the longest.", "run_times": ["rough r²SCAN relaxations of a search, in our DFT code, 16 runs (153 to 154 atoms): 52 to 1,192 s each on 4 vCPUs (AMD EPYC, Intel Xeon).", "relaxations with a learned potential, and not DFT (154 atoms): 7 s on one shared H100.", "r²SCAN relaxation and single point, in our DFT code (154 atoms): 173 s on 8 vCPUs (AMD EPYC).", "single points in HSE06, DD-PBE0, HISS, with the search for lower states, in our DFT code (154 atoms): 52 s on one H100.", "HSE06 relaxation and single point, in our DFT code (154 atoms): 23 s on one H100.", "r²SCAN force constants by finite differences, in our DFT code, 2 runs (153 to 154 atoms): 172 to 233 s each on 8 vCPUs (AMD EPYC).", "the molecule F₂ in each method, with its modes, in our DFT code (2 atoms): 129 s on 8 vCPUs (AMD EPYC).", "rough r²SCAN relaxations of a search, in our DFT code (153 atoms): 42 s on 8 vCPUs (AMD EPYC).", "r²SCAN relaxation and single point, in our DFT code (153 atoms): 11 s on one H200.", "single points in HSE06, DD-PBE0, HISS, with the search for lower states, in our DFT code (153 atoms): 33 s on one H200.", "HSE06 relaxation and single point, in our DFT code (153 atoms): 19 s on one H200.", "single points in r²SCAN, HSE06, DD-PBE0, HISS, with the search for lower states, in our DFT code (153 atoms): 89 s on one H200.", "single points in HSE06, with the search for lower states, in our DFT code (153 atoms): 28 s on one H200."]}